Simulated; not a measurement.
{"material": "amorphous SiO₂/largely crystalline HfO₂ with an oxide layer of 75% Ge and 25% Mg", "family": "dipole layers between amorphous silica and largely crystalline hafnia", "design": {"dopant": "Mg", "codopant": "Ge", "share": 75}, "added_cations_1e14_per_cm2": {"Ge": 5.44, "Mg": 1.81}, "method": "Learned potentials made this structure. NEP89 quenched the two films, and PET-MAD relaxed them, and then, with every mass set to 25 u, melted the middle of the stack at 5000 K, held it at 3200 K for 4.5 ps, cooled it to 1400 K in 9 ps and then to 100 K, and relaxed it. r²SCAN at 500 eV (PAW, Γ point, dipole correction) then relaxed it for up to 12 steps, towards 0.12 eV/Å. Atoms tagged 0 stayed where the potentials put them, and those tagged 2 moved as one body. The undoped stacks' and crystalline oxides' values were calculated beforehand in the DFT code, with the same PAW files. A threshold shift is the vacuum step of a blank, which is the same stack with a layer of HfO₂, less this stack's.", "check_against_measurements": "This method missed its check: for six elements, differences between mean shifts were 0.32 V off, where 0.25 was allowed and predicting no change gives 0.44. That supports a large change's direction, and not its size. The other quantities are unchecked. No measured shift was compared for Ge.", "limits": "There is no silicon channel, gate metal or fixed charge, and the layer was put at the interface by hand. The potentials have no explicit long-range electrostatics. PET-MAD's energies favour large dipoles more than r²SCAN's do, so it probably exaggerates differences between layers. The slab's free faces can set its gap. The melt's height is fixed by an assumed volume for each oxide, which the added thickness mostly repeats.", "note": "This is one small glass. Its step scatters from glass to glass by 0.6 to 1.2 V, depending on the layer, so only the mean of many is a prediction. A state's shares are as the DFT code divides it among the atoms, and another division would give other shares.", "zero_of_the_shifts": "The blank only adds HfO₂ to HfO₂, which should shift nothing, yet its vacuum step lies 0.26 ± 0.05 V from that of the stack with no layer, for an unknown cause. So the zero of these shifts is unsure by about that much, and those from the blank were mostly more negative than the measured ones. This layer's mean shift is negative from the blank and positive from the stack with no layer, so the calculation doesn't show which way it moves a threshold.", "threshold_shift_of_all_cells_V": {"mean": -0.193, "standard_error": 0.07, "cells": 127, "mean_from_the_stack_with_no_layer": 0.063}, "r2SCAN": {"vacuum_step_hafnia_less_silica_eV": -1.947, "slab_gap_eV": 3.58, "highest_filled_state_shares": {"Si": 0.04, "O": 0.94, "Hf": 0.0, "Ge": 0.0, "Mg": 0.02}, "lowest_empty_state_shares": {"Si": 0.0, "O": 0.54, "Hf": 0.18, "Ge": 0.27, "Mg": 0.01}, "threshold_shift_V": 0.321, "largest_force_left_eV_per_angstrom": 0.083, "dopants": {"Ge": {"effective_coordination_number": 4.06, "oxygen_bond_angstrom": 1.769, "share_of_its_oxygens_on_Si": 0.3, "share_of_its_oxygens_on_Hf": 0.61}, "Mg": {"effective_coordination_number": 4.45, "oxygen_bond_angstrom": 2.024, "share_of_its_oxygens_on_Si": 0.3, "share_of_its_oxygens_on_Hf": 0.7}}, "Si_O_Si_bridges": 42, "oxygens_on_one_Si": 12, "O_O_bonds": 0}, "structure_from_the_learned_potentials": {"cell_angstrom": [10.5, 10.5, 29.0], "elements": "Si Si O O Si O O Si O Si Si Si O O O O Si Si O O O O Si O O O O O Si O Si O O O O O Si O Si O Si O O O O O O O O O Si O Si Si Si Si O Si O O O O O Si Si O O O O O O Si O O O O O O Hf O O O O O Hf O O Hf O Hf O O Hf O O O Hf Hf O Hf Hf O O Hf O O O O Hf Hf O Hf Hf Hf O O O O Hf O O O O O O O Hf O Hf Hf O O Hf O O O O Hf Hf Hf O Hf O O O Ge Ge Ge O Ge O Mg O O O O O O O Ge O O O Ge Mg O", "tags": "1001111011100101110100101010010110101001110001111110100011100001001110101122122121122222211111211212222112122221212111122211111121222121212111221111111111111111111111", "positions_angstrom": [[7.089, 3.783, 12.314], [10.06, 7.42, 6.348], [2.42, 7.739, 7.486], [3.858, 8.143, 9.781], [9.189, 9.001, 12.868], [0.531, 3.499, 9.47], [6.01, 5.669, 10.047], [6.4, 3.985, 6.894], [4.079, 4.038, 10.056], [1.502, 1.693, 11.982], [7.485, 0.914, 11.886], [7.18, 6.887, 6.041], [9.618, 8.591, 7.399], [1.893, 1.028, 13.403], [2.889, 2.609, 8.41], [0.861, 9.274, 9.629], [0.428, 3.568, 11.102], [7.406, 4.92, 9.621], [6.654, 5.325, 5.951], [10.148, 4.866, 11.671], [2.307, 5.9, 5.69], [6.117, 7.909, 5.311], [4.866, 5.014, 11.041], [0.992, 3.598, 6.884], [3.867, 6.117, 11.65], [8.722, 7.001, 5.482], [8.824, 7.389, 12.357], [6.251, 1.048, 8.458], [8.091, 9.01, 7.764], [5.488, 4.114, 12.219], [3.432, 8.661, 8.336], [2.019, 0.796, 10.718], [1.6, 0.522, 16.182], [0.709, 1.144, 8.331], [7.605, 3.763, 10.739], [4.889, 4.062, 7.463], [9.524, 6.301, 11.206], [2.571, 5.163, 8.164], [4.986, 8.916, 5.936], [0.33, 7.107, 10.753], [1.592, 0.158, 9.273], [10.417, 9.465, 11.973], [0.806, 8.001, 5.443], [0.138, 6.085, 7.108], [6.625, 2.439, 6.313], [6.131, 0.354, 11.071], [8.268, 1.133, 10.448], [7.756, 4.896, 13.203], [10.41, 2.116, 11.749], [8.554, 6.044, 9.94], [5.25, 8.412, 14.02], [2.778, 10.134, 8.329], [0.898, 8.571, 11.067], [1.266, 2.675, 8.219], [3.678, 4.028, 8.53], [6.469, 0.862, 6.833], [5.097, 8.526, 12.405], [1.926, 1.514, 14.961], [7.299, 2.223, 12.803], [7.447, 4.266, 8.093], [7.717, 10.283, 6.777], [4.834, 8.659, 7.542], [3.55, 8.438, 5.249], [7.028, 0.364, 9.694], [1.484, 5.181, 6.939], [7.299, 7.582, 7.527], [1.942, 3.279, 11.747], [7.684, 9.44, 9.255], [8.046, 10.152, 12.738], [5.354, 0.035, 5.908], [4.444, 9.688, 14.702], [2.321, 7.546, 5.871], [10.406, 0.733, 19.722], [2.578, 2.798, 17.902], [3.659, 4.316, 23.7], [6.104, 7.81, 23.748], [2.616, 0.921, 19.981], [6.424, 6.058, 21.936], [7.541, 0.811, 22.215], [5.067, 8.205, 16.946], [3.703, 6.055, 21.739], [8.635, 6.803, 15.634], [5.0, 7.767, 19.811], [8.958, 9.558, 21.739], [7.541, 4.31, 22.222], [8.912, 7.811, 23.696], [3.658, 0.811, 23.691], [2.292, 7.808, 22.217], [6.099, 0.806, 23.74], [3.791, 6.602, 16.282], [5.183, 2.926, 17.706], [7.733, 4.501, 20.15], [9.262, 9.448, 19.465], [8.984, 0.946, 15.919], [8.905, 0.813, 23.692], [3.727, 4.657, 15.925], [1.462, 7.747, 18.262], [10.206, 6.058, 23.324], [10.34, 7.686, 19.689], [2.292, 4.31, 22.222], [4.957, 9.556, 23.319], [6.423, 2.561, 21.933], [1.178, 9.559, 21.937], [6.546, 7.731, 18.456], [2.652, 9.392, 18.412], [6.103, 4.306, 23.751], [0.77, 2.692, 15.091], [8.951, 2.564, 21.739], [4.955, 6.057, 23.327], [2.289, 0.81, 22.22], [3.702, 2.566, 21.741], [9.301, 5.945, 19.704], [7.544, 7.808, 22.221], [3.806, 2.664, 19.648], [1.173, 6.058, 21.93], [7.902, 0.77, 19.79], [2.161, 7.608, 16.342], [7.828, 7.732, 20.054], [9.263, 2.441, 19.592], [8.91, 4.316, 23.697], [3.705, 9.556, 21.735], [1.172, 2.559, 21.93], [5.524, 5.852, 18.109], [7.569, 2.885, 18.316], [10.304, 4.205, 19.77], [8.202, 8.875, 17.675], [1.412, 0.564, 18.194], [4.304, 0.501, 17.581], [10.204, 9.558, 23.326], [3.933, 6.026, 19.712], [0.854, 7.806, 23.747], [0.848, 0.81, 23.749], [4.954, 2.559, 23.326], [2.584, 4.292, 20.132], [0.852, 4.306, 23.747], [5.173, 1.179, 19.914], [3.661, 7.809, 23.69], [4.193, 9.753, 19.663], [10.203, 2.559, 23.324], [8.239, 9.571, 15.77], [10.459, 2.367, 17.808], [6.377, 1.122, 18.295], [6.428, 9.557, 21.928], [8.951, 6.061, 21.739], [6.08, 9.664, 18.843], [3.782, 3.092, 16.58], [6.553, 4.394, 18.739], [4.887, 9.902, 16.364], [2.464, 7.545, 20.113], [3.804, 7.832, 11.471], [0.056, 5.87, 17.734], [1.351, 4.364, 18.479], [4.631, 7.008, 14.511], [0.19, 9.462, 17.968], [6.826, 8.452, 14.502], [6.512, 0.164, 16.354], [3.46, 2.056, 15.227], [2.263, 8.477, 11.929], [9.004, 3.958, 16.015], [9.164, 5.578, 16.654], [5.163, 4.219, 19.913], [7.97, 5.754, 18.058], [2.728, 5.957, 18.125], [9.874, 2.427, 16.121], [7.746, 6.614, 13.956], [9.542, 8.964, 14.417]]}, "structure_after_r2SCAN": {"cell_angstrom": [10.5, 10.5, 29.0], "elements": "Si Si O O Si O O Si O Si Si Si O O O O Si Si O O O O Si O O O O O Si O Si O O O O O Si O Si O Si O O O O O O O O O Si O Si Si Si Si O Si O O O O O Si Si O O O O O O Si O O O O O O Hf O O O O O Hf O O Hf O Hf O O Hf O O O Hf Hf O Hf Hf O O Hf O O O O Hf Hf O Hf Hf Hf O O O O Hf O O O O O O O Hf O Hf Hf O O Hf O O O O Hf Hf Hf O Hf O O O Ge Ge Ge O Ge O Mg O O O O O O O Ge O O O Ge Mg O", "tags": "1001111011100101110100101010010110101001110001111110100011100001001110101122122121122222211111211212222112122221212111122211111121222121212111221111111111111111111111", "positions_angstrom": [[7.089, 3.664, 12.34], [10.06, 7.42, 6.348], [2.42, 7.739, 7.486], [3.868, 8.142, 9.779], [9.072, 8.814, 12.838], [0.578, 3.489, 9.498], [6.052, 5.636, 10.089], [6.4, 3.985, 6.894], [4.137, 3.968, 10.039], [1.457, 1.592, 12.01], [7.382, 0.764, 11.909], [7.18, 6.887, 6.041], [9.618, 8.591, 7.399], [1.714, 0.8, 13.396], [2.889, 2.609, 8.41], [0.811, 9.299, 9.675], [0.455, 3.499, 11.125], [7.423, 4.856, 9.634], [6.654, 5.325, 5.951], [10.19, 4.817, 11.668], [2.307, 5.9, 5.69], [6.117, 7.909, 5.311], [4.885, 4.958, 11.04], [0.992, 3.598, 6.884], [3.797, 6.024, 11.555], [8.722, 7.001, 5.482], [8.769, 7.232, 12.242], [6.251, 1.048, 8.458], [8.091, 9.01, 7.764], [5.512, 4.102, 12.244], [3.432, 8.661, 8.336], [2.036, 0.766, 10.726], [1.345, -0.022, 16.151], [0.709, 1.144, 8.331], [7.611, 3.7, 10.76], [4.889, 4.062, 7.463], [9.571, 6.218, 11.123], [2.571, 5.163, 8.164], [4.986, 8.916, 5.936], [0.358, 7.068, 10.711], [1.586, 0.152, 9.278], [10.369, 9.324, 12.07], [0.806, 8.001, 5.443], [0.138, 6.085, 7.108], [6.625, 2.439, 6.313], [6.049, 0.23, 11.052], [8.195, 1.05, 10.504], [7.83, 4.666, 13.295], [10.388, 2.044, 11.704], [8.626, 5.932, 9.855], [5.091, 7.978, 14.062], [2.778, 10.134, 8.329], [0.875, 8.539, 11.086], [1.266, 2.675, 8.219], [3.678, 4.028, 8.53], [6.469, 0.862, 6.833], [5.067, 8.275, 12.465], [1.699, 1.065, 15.008], [7.19, 2.081, 12.804], [7.447, 4.266, 8.093], [7.717, 10.283, 6.777], [4.834, 8.659, 7.542], [3.55, 8.438, 5.249], [6.974, 0.314, 9.696], [1.484, 5.181, 6.939], [7.299, 7.582, 7.527], [1.929, 3.179, 11.846], [7.658, 9.41, 9.251], [7.942, 9.974, 12.732], [5.354, 0.035, 5.908], [4.28, 9.225, 14.791], [2.321, 7.546, 5.871], [10.112, 0.044, 19.742], [2.37, 2.274, 17.924], [3.32, 3.643, 23.765], [5.765, 7.138, 23.812], [2.275, 0.253, 20.002], [6.085, 5.386, 22.0], [7.202, 0.138, 22.28], [4.763, 7.558, 16.994], [3.364, 5.382, 21.804], [8.651, 6.381, 15.732], [4.67, 7.112, 19.872], [8.619, 8.885, 21.803], [7.202, 3.637, 22.286], [8.573, 7.138, 23.761], [3.319, 0.138, 23.755], [1.954, 7.135, 22.282], [5.76, 0.133, 23.805], [3.456, 6.094, 16.177], [4.988, 2.312, 17.784], [7.37, 3.94, 20.203], [8.965, 8.78, 19.536], [8.762, 0.396, 16.044], [8.567, 0.14, 23.757], [3.684, 4.14, 15.969], [1.155, 7.054, 18.298], [9.867, 5.385, 23.389], [10.031, 7.045, 19.737], [1.954, 3.637, 22.286], [4.618, 8.883, 23.384], [6.084, 1.888, 21.998], [0.839, 8.886, 22.002], [6.255, 7.065, 18.551], [2.355, 8.712, 18.428], [5.764, 3.633, 23.816], [0.527, 2.214, 15.22], [8.612, 1.891, 21.804], [4.616, 5.384, 23.392], [1.95, 0.138, 22.285], [3.363, 1.894, 21.806], [8.987, 5.3, 19.77], [7.205, 7.135, 22.286], [3.46, 1.985, 19.72], [0.834, 5.385, 21.995], [7.604, 0.091, 19.904], [1.769, 6.971, 16.335], [7.51, 7.083, 20.145], [9.007, 1.756, 19.679], [8.571, 3.643, 23.762], [3.366, 8.883, 21.8], [0.833, 1.886, 21.995], [5.31, 5.166, 18.306], [7.315, 2.209, 18.466], [9.963, 3.547, 19.86], [7.894, 8.258, 17.8], [1.118, -0.142, 18.164], [4.014, -0.122, 17.667], [9.866, 8.885, 23.391], [3.631, 5.365, 19.77], [0.515, 7.133, 23.812], [0.509, 0.138, 23.814], [4.616, 1.886, 23.391], [2.239, 3.638, 20.189], [0.514, 3.634, 23.812], [4.847, 0.516, 20.004], [3.323, 7.136, 23.754], [3.864, 9.087, 19.722], [9.864, 1.886, 23.389], [8.056, 9.003, 15.912], [10.246, 1.77, 17.903], [6.101, 0.456, 18.436], [6.09, 8.884, 21.992], [8.613, 5.388, 21.804], [5.749, 9.0, 18.926], [3.599, 2.587, 16.652], [6.19, 3.66, 18.855], [4.66, 9.293, 16.472], [2.133, 6.865, 20.168], [3.767, 7.742, 11.443], [-0.163, 5.213, 17.843], [1.044, 3.704, 18.548], [4.322, 6.621, 14.453], [-0.124, 8.802, 17.945], [6.65, 7.96, 14.608], [6.303, -0.472, 16.51], [3.235, 1.56, 15.31], [2.254, 8.433, 11.923], [8.728, 3.412, 16.146], [8.938, 5.053, 16.73], [4.812, 3.503, 20.037], [7.749, 5.259, 18.078], [2.514, 5.367, 18.124], [9.627, 1.898, 16.232], [7.933, 6.405, 13.965], [9.264, 8.532, 14.394]]}, "run_times": ["melt and quench of 2 cells with the learned potential PET-MAD, 64 runs (166 atoms): 1,960 to 6,501 s each on 4 vCPUs (AMD EPYC, Intel Xeon).", "r²SCAN relaxation, 128 runs (166 atoms): 92 to 930 s each on 16 vCPUs (AMD EPYC, Intel Xeon).", "HSE06 single point, 4 runs (166 atoms): 463 to 975 s each on 16 vCPUs (AMD EPYC, Intel Xeon)."]}